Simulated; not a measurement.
{"formula": "CsSc(SeO3)2", "space_group": "Pnma", "property": "relaxed structure and ground state", "method": {"name": "r²SCAN+D4", "program": "dft", "in_general": "The crystal is relaxed with density functional theory in a plane-wave PAW code, using r²SCAN+D4, with spin. That is r²SCAN, a meta-GGA functional, with the D4 correction for dispersion forces. DFT starts from a learned potential's guess (PET-MAD or PET-OMat) where that lies near the starting structure, and from the starting structure too where the guess goes far. A few collinear magnetic orders are tried wherever a moment survives, and the relaxation keeps the starting symmetry unless such an order lowers it. All this is at 0 K, for perfectly ordered crystals, without zero-point energy, spin–orbit coupling or a Hubbard U. D4 adds an attraction between pairs of atoms, whose strength goes by their elements, their numbers of neighbours and their estimated charges, and a term for triples. For many elements the pairs' strength can change abruptly with the number of neighbours, which put steps of up to 40 meV per atom in the energies of their measured crystals as we scaled the cells. Such steps turned up with Be, Na, Mg, K, Ca, Cr, Mn, Fe, Co, Ni, Rb, Sr, Tc, Ru, Pd, In, Sn, Cs, Ba, Eu, Re, Os, Tl and Pb, though seldom with some of them. Smaller ones, of up to about 7 meV per atom, also turned up with some of the other elements, most often Mo and W."}, "notes": ["The dispersion term of r²SCAN+D4 can change abruptly with an atom's number of neighbours. As we scaled measured crystals' cells, this put steps of up to 5 meV per atom in the energies of some with Cs. We didn't check this crystal or its elements' references for such a step. One could make its cell and energy wrong."], "structure": {"cell": {"a": 17.473, "b": 5.621, "c": 6.932}, "sites": [["Cs", "4c", 0.1081, 0.25, 0.1327], ["Sc", "4c", 0.371, 0.25, 0.1545], ["Se", "4c", 0.0304, 0.25, 0.6115], ["Se", "4c", 0.2517, 0.25, 0.5985], ["O", "4c", 0.3178, 0.25, 0.4196], ["O", "4c", 0.433, 0.25, 0.8864], ["O", "8d", 0.0506, 0.0136, 0.7566], ["O", "8d", 0.1964, 0.0162, 0.5316]], "relaxed_in": "r²SCAN+D4", "starting_structure": "a measured one from the Crystallography Open Database", "before_relaxation": {"space_group": "Pnma", "cell": {"a": 17.48, "b": 5.604, "c": 6.992}, "sites": [["Cs", "4c", 0.1062, 0.25, 0.1306], ["Sc", "4c", 0.3698, 0.25, 0.1471], ["Se", "4c", 0.0311, 0.25, 0.6101], ["Se", "4c", 0.2518, 0.25, 0.5848], ["O", "4c", 0.3151, 0.25, 0.407], ["O", "4c", 0.4344, 0.25, 0.8851], ["O", "8d", 0.0524, 0.0128, 0.7529], ["O", "8d", 0.1965, 0.0184, 0.5241]]}}, "values": {"volume_Å3_per_atom": 17.02, "density_g_per_cm3": 4.21, "formation_energy_eV_per_atom": -1.924, "band_gap_eV": 4.76, "least_direct_gap_eV": 4.79, "magnetic_order": "none"}, "measured": ["Measured at 298 K: a = 17.480 Å, b = 5.604 Å and c = 6.992 Å (Song and Ok, Inorganic Chemistry, 2015; COD 4342921). The relaxed volume is 0.6% smaller. In the measured cell, the relaxed fractional coordinates put every atom within 0.10 Å of its measured place."], "notes_on_the_results": {"notes": ["Relaxed CsSc(SeO₃)₂: space group Pnma, 40 atoms in the primitive cell, 17.02 Å³ per atom, 4.21 g/cm³", "Neighbours: Cs has 12 O at 3.09 to 3.79 Å and 3 Se (1 at 3.59 and 2 at 3.74 Å) [1 more Se at 3.86 Å]. Sc has 6 O at 2.06 to 2.15 Å [ScO₆ octahedron, angles 86 to 96°]. Se1 has 3 O at 1.70 Å and 1 Cs at 3.59 Å. Se2 has 3 O at 1.70 Å and 2 Cs at 3.74 Å. O1, O2 and O3 have 1 Se at 1.70 Å, 1 Sc at 2.06 to 2.15 Å (Se–O–Sc 119 to 164°) and 2 Cs at 3.09 to 3.43 Å. O4 has 1 Se at 1.70 Å, 1 Sc at 2.09 Å (Se–O–Sc 140°) and 2 Cs at 3.43 and 3.79 Å.", "Formation energy: −1.924 eV per atom, from bcc Cs (space group Im-3m), hcp Sc (space group P6_3/mmc, ferromagnetic in r²SCAN+D4, unlike the real metal; the moments lower it by about 40 meV per atom), trigonal Se (space group P3_121) and O₂ molecules.", "Magnetism: no moments survive from a start with parallel spins.", "Band gap (r²SCAN+D4): 4.76 eV, indirect, from a point near k = (0, 0.23, 0.28) to the zone-boundary point k = (0, 0.5, 0.5). The least direct gap is 4.79 eV, at a point near k = (0, 0, 0.22). Here k is in the reciprocal axes of the conventional cell."]}, "run_times": {"this_calculation": ["The learned potential PET-MAD, first guess at the structure, which DFT may not use (40 atoms): 14 s on 4 vCPUs (AMD EPYC).", "r²SCAN+D4 single point, 2 runs (40 atoms): 13 s (16 k-points, spin-polarised) and 15 s (72 k-points) on 16 vCPUs (AMD EPYC).", "r²SCAN+D4 relaxation (40 atoms, 16 k-points, 6 steps): 16 s on 16 vCPUs (AMD EPYC).", "r²SCAN+D4 single point with band energies, 5 runs (40 atoms, 16 k-points): from 14 s (bands at 22 k-points) to 79 s (bands at 35 k-points) on 16 vCPUs, summing to 2.8 min.", "Together these used 57 vCPU-minutes."]}}